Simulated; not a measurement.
{"formula": "BeCdSn2As4", "space_group": "I-4", "property": "band gap under pressure", "method": {"name": "r²SCAN+rVV10, from cells of slightly less and more volume with the shape and atoms relaxed, at 0 K", "program": "dft", "known_error": "In our tests of r²SCAN on nine mostly stiff crystals without moments, the gap's dE/d ln V was on average 1.0 eV from the measured one and its dE/dP 7 meV per GPa, though a soft crystal's error per GPa can be many times that."}, "notes": ["The slopes leave out spin–orbit coupling, which can change them.", "The remaining notes are on the crystal's structure and ground state.", "With spin–orbit coupling a gap in r²SCAN+rVV10 is usually too narrow, so it needn't be nearer the real one than the gap without."], "caution": "The crystal's structure or ground state is in some doubt; see the notes after the results.", "values": {"gap_slope_with_pressure_meV_per_GPa": 57.0, "gap_slope_with_log_volume_eV": -3.62, "least_direct_gap_slope_with_log_volume_eV": -3.62, "hydrostatic_bulk_modulus_GPa": 63.6}, "structure": {"cell": {"a": 5.817, "c": 11.733}, "sites": [["Be", "2a", 0, 0, 0], ["Cd", "2c", 0, 0.5, 0.25], ["Sn", "2b", 0, 0, 0.5], ["Sn", "2d", 0, 0.5, 0.75], ["As", "8g", 0.2238, 0.2248, 0.8854]], "relaxed_in": "r²SCAN+rVV10", "starting_structure": "a calculated one from the Open Quantum Materials Database"}, "ground_state": {"method": "r²SCAN+rVV10", "program": "dft", "energy_above_hull_meV_per_atom": 22, "band_gap_eV": 0.49, "band_gap_with_spin_orbit_eV": 0.39, "magnetic_order": "none"}, "notes_on_the_results": {"notes": ["With 2% less and more volume (steps of 0.02 in ln V), and the shape and atoms relaxed, the pressure changes by +1.33 and −1.22 GPa, which is a bulk modulus of 63.6 GPa. Each 1% of volume changes a by 0.35% and c by 0.30%.", "The r²SCAN+rVV10 gap changes by +72 meV when squeezed and by −73 meV when stretched, so dE/d ln V is −3.62 eV and dE/dP is 57.0 meV per GPa.", "The gap stays direct, so the least direct gap has nearly the same slope.", "The remaining notes are on the crystal's structure and ground state.", "In r²SCAN+rVV10, a gap as narrow as this crystal's is often half the real one, or less."]}, "run_times": {"this_property": ["r²SCAN+rVV10 relaxation in a fixed cell, 5 runs (8 atoms, 200 k-points): from 9 s (1 step) to 15 s (3 steps) on 16 vCPUs (AMD EPYC), summing to 62 s.", "r²SCAN+rVV10 single point with band energies, 3 runs (8 atoms, 128 k-points, bands at 44 k-points): 16 to 18 s each on 4 vCPUs (AMD EPYC), summing to 52 s.", "Together these used 20 vCPU-minutes."]}}